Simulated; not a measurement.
{"material": "amorphous SiO₂/largely crystalline HfO₂ with an oxide layer of 50% Eu and 50% La", "family": "dipole layers between amorphous silica and largely crystalline hafnia", "design": {"dopant": "La", "codopant": "Eu", "share": 50}, "added_cations_1e14_per_cm2": {"Eu": 3.63, "La": 3.63}, "method": "Learned potentials made this structure. NEP89 quenched the two films, and PET-MAD relaxed them, and then, with every mass set to 25 u, melted the middle of the stack at 5000 K, held it at 3200 K for 4.5 ps, cooled it to 1400 K in 9 ps and then to 100 K, and relaxed it. r²SCAN in VASP at 420 eV (PAW, Γ point, dipole correction) then relaxed it for up to 12 steps, towards 0.12 eV/Å. Atoms tagged 0 stayed where the potentials put them, and those tagged 2 moved as one body. A threshold shift is the vacuum step of a blank, which is the same stack with a layer of HfO₂, less this stack's. The learned potential is poor for open 4f shells, so it melted Y in place of Eu, and only the DFT relaxation tells the two apart. There Eu is trivalent, with its 4f electrons held in the core, so their levels are left out of the gap. Our DFT code has no PAW file of Eu, Gd or Yb with 4f in the core, so VASP calculated these cells. The undoped ones are our DFT code's.", "check_against_measurements": "This method missed its check: for six elements, differences between mean shifts were 0.32 V off, where 0.25 was allowed and predicting no change gives 0.44. That supports a large change's direction, and not its size. The other quantities are unchecked. No measured shift was compared for Eu.", "limits": "There is no silicon channel, gate metal or fixed charge, and the layer was put at the interface by hand. The potentials have no explicit long-range electrostatics. PET-MAD's energies favour large dipoles more than r²SCAN's do, so it probably exaggerates differences between layers. The slab's free faces can set its gap. The melt's height is fixed by an assumed volume for each oxide, which the added thickness mostly repeats.", "note": "This is one small glass. Its step scatters from glass to glass by 0.6 to 1.2 V, depending on the layer, so only the mean of many is a prediction. A state's shares are of its weight inside VASP's PAW spheres, and another division would give other shares.", "zero_of_the_shifts": "The blank only adds HfO₂ to HfO₂, which should shift nothing, yet its vacuum step lies 0.26 ± 0.05 V from that of the stack with no layer, for an unknown cause. So the zero of these shifts is unsure by about that much, and those from the blank were mostly more negative than the measured ones.", "threshold_shift_of_all_cells_V": {"mean": -0.536, "standard_error": 0.068, "cells": 127, "mean_from_the_stack_with_no_layer": -0.275}, "r2SCAN": {"vacuum_step_hafnia_less_silica_eV": 0.581, "slab_gap_eV": 3.503, "highest_filled_state_shares": {"O": 0.94, "Si": 0.0, "Hf": 0.06, "Eu": 0.0, "La": 0.0}, "lowest_empty_state_shares": {"O": 0.41, "Si": 0.31, "Hf": 0.0, "Eu": 0.0, "La": 0.28}, "threshold_shift_V": -2.166, "largest_force_left_eV_per_angstrom": 0.293, "dopants": {"Eu": {"effective_coordination_number": 5.77, "oxygen_bond_angstrom": 2.312, "share_of_its_oxygens_on_Si": 0.55, "share_of_its_oxygens_on_Hf": 0.5}, "La": {"effective_coordination_number": 4.56, "oxygen_bond_angstrom": 2.371, "share_of_its_oxygens_on_Si": 0.56, "share_of_its_oxygens_on_Hf": 0.39}}, "Si_O_Si_bridges": 41, "oxygens_on_one_Si": 14, "O_O_bonds": 0}, "structure_from_the_learned_potentials": {"cell_angstrom": [10.5, 10.5, 29.0], "elements": "O O Si O O O O Si O O O Si O O O Si O Si Si O O O O O O O Si O Si Si O O O Si O O Si O Si O Si O O O O Si O O Si O Si O O O O Si O O Si O O Si Si O O Si Si O Si Si O O O Hf O Hf O Hf Hf Hf Hf Hf O O O O O Hf O O O O O O O Hf O Hf O Hf O Hf O O Hf O Hf O Hf O O O Hf O O O O Hf O O O O O Hf O Hf Hf O O O Hf O Hf O O O O Hf O Hf O O O O O O O O Eu O La Eu O O La Eu O Eu O La La O O O", "tags": "01110110011110011111010011011001010100000110011000001100011110110000110111122212122222121112121122212221112212111122212212121121121111112222212111111111111111111111", "positions_angstrom": [[8.967, 6.445, 8.075], [5.202, 7.527, 18.767], [0.267, 4.174, 11.13], [5.049, 6.609, 9.749], [9.405, 0.626, 7.961], [0.725, 1.166, 13.005], [7.056, 3.288, 11.329], [9.169, 3.607, 6.206], [5.308, 5.463, 5.247], [3.665, 2.499, 12.627], [7.104, 6.59, 14.559], [6.682, 6.016, 13.092], [2.594, 7.877, 12.075], [7.286, 8.563, 7.838], [1.901, 3.538, 7.488], [10.342, 0.164, 12.08], [5.376, 1.088, 11.317], [1.969, 4.312, 8.872], [8.899, 0.096, 9.41], [2.852, 9.499, 9.653], [4.008, 9.13, 7.328], [3.605, 4.673, 9.1], [6.119, 5.39, 7.68], [0.86, 5.498, 8.748], [7.276, 0.414, 9.488], [4.724, 0.55, 14.019], [3.455, 10.267, 8.323], [9.768, 3.261, 12.06], [2.392, 9.221, 11.24], [6.698, 5.622, 6.128], [3.082, 10.198, 5.166], [9.328, 9.9, 13.079], [2.336, 0.606, 7.499], [6.445, 7.557, 15.725], [7.866, 4.524, 5.781], [2.03, 7.959, 15.927], [9.377, 0.523, 6.334], [7.292, 7.122, 5.772], [1.704, 3.716, 5.885], [3.676, 7.601, 5.032], [1.979, 0.696, 5.904], [0.825, 9.592, 11.35], [5.577, 9.144, 10.336], [3.804, 6.419, 7.212], [4.608, 0.813, 8.846], [8.278, 2.571, 15.357], [9.557, 4.902, 10.265], [8.884, 2.026, 5.882], [8.414, 7.812, 8.749], [9.402, 3.874, 7.791], [4.685, 5.792, 8.403], [0.396, 0.261, 5.756], [9.537, 0.752, 10.732], [1.349, 3.422, 10.083], [2.661, 4.949, 5.322], [9.754, 5.168, 8.696], [0.123, 4.007, 5.524], [8.032, 5.295, 12.591], [4.261, 0.992, 12.558], [6.104, 7.184, 12.113], [7.558, 7.311, 10.034], [7.172, 8.71, 6.205], [8.196, 3.666, 12.382], [3.162, 10.401, 12.118], [8.358, 9.813, 5.836], [4.127, 9.036, 5.711], [3.829, 6.07, 5.629], [2.122, 2.226, 5.328], [6.073, 7.621, 10.558], [5.749, 0.231, 9.968], [5.762, 9.239, 5.539], [9.342, 8.999, 9.298], [8.626, 1.824, 18.719], [7.46, 3.412, 18.428], [5.904, 2.252, 19.247], [3.9, 9.461, 22.433], [0.398, 5.579, 23.913], [2.147, 1.624, 23.537], [3.621, 7.961, 17.362], [7.395, 4.217, 22.443], [5.606, 5.784, 19.78], [2.148, 6.876, 23.541], [9.138, 5.627, 21.962], [7.4, 8.024, 23.968], [9.136, 0.376, 21.95], [0.398, 8.022, 23.964], [4.666, 2.563, 16.725], [0.397, 4.213, 22.439], [9.704, 7.817, 15.645], [3.967, 9.575, 20.357], [7.553, 3.703, 16.273], [5.651, 8.346, 22.152], [4.91, 7.078, 15.903], [2.147, 5.626, 21.958], [0.576, 5.986, 16.86], [0.394, 8.142, 17.265], [7.395, 2.772, 23.966], [7.397, 9.462, 22.434], [9.144, 3.1, 22.15], [9.18, 5.808, 19.908], [9.147, 8.346, 22.149], [0.396, 9.462, 22.435], [7.392, 0.33, 23.908], [0.321, 4.606, 20.242], [7.14, 8.455, 18.597], [0.341, 9.582, 20.409], [9.143, 1.626, 23.536], [5.646, 3.1, 22.152], [2.128, 10.331, 19.794], [5.649, 5.628, 21.96], [3.538, 1.307, 19.295], [7.453, 6.995, 19.916], [0.75, 1.752, 16.986], [2.077, 8.879, 18.396], [3.899, 0.327, 23.906], [2.149, 3.097, 22.147], [0.398, 2.77, 23.959], [9.297, 0.192, 19.649], [5.645, 0.377, 21.948], [3.898, 8.021, 23.964], [4.084, 4.413, 20.22], [2.148, 8.347, 22.149], [7.362, 4.458, 20.238], [5.649, 6.876, 23.546], [7.373, 9.867, 20.245], [4.063, 3.115, 18.596], [5.646, 1.622, 23.536], [9.038, 9.267, 18.191], [1.981, 3.362, 17.937], [0.39, 0.329, 23.906], [5.439, 0.412, 19.839], [2.601, 4.74, 14.621], [1.347, 5.231, 18.511], [0.36, 10.301, 16.301], [7.353, 7.132, 17.014], [0.684, 0.974, 18.852], [7.394, 5.58, 23.924], [9.146, 6.877, 23.545], [3.894, 2.769, 23.966], [3.898, 4.213, 22.44], [2.145, 0.374, 21.954], [2.035, 1.806, 15.527], [3.898, 5.579, 23.915], [5.969, 10.069, 18.108], [3.853, 9.754, 16.405], [1.264, 4.871, 12.146], [9.891, 2.577, 15.715], [6.732, 9.102, 15.427], [1.051, 3.2, 13.94], [10.245, 4.966, 14.416], [4.896, 3.782, 11.327], [9.058, 5.645, 16.041], [7.704, 1.116, 15.7], [0.001, 7.006, 19.016], [4.548, 4.577, 15.532], [5.526, 0.552, 16.077], [3.055, 6.084, 18.081], [8.892, 9.779, 15.127], [5.479, 4.947, 13.274], [2.344, 10.141, 14.721], [1.334, 6.528, 13.942], [8.969, 4.783, 18.182], [5.67, 4.626, 18.134], [7.966, 2.906, 13.807]]}, "structure_after_r2SCAN": {"cell_angstrom": [10.5, 10.5, 29.0], "elements": "O O Si O O O O Si O O O Si O O O Si O Si Si O O O O O O O Si O Si Si O O O Si O O Si O Si O Si O O O O Si O O Si O Si O O O O Si O O Si O O Si Si O O Si Si O Si Si O O O Hf O Hf O Hf Hf Hf Hf Hf O O O O O Hf O O O O O O O Hf O Hf O Hf O Hf O O Hf O Hf O Hf O O O Hf O O O O Hf O O O O O Hf O Hf Hf O O O Hf O Hf O O O O Hf O Hf O O O O O O O O Eu O La Eu O O La Eu O Eu O La La O O O", "tags": "01110110011110011111010011011001010100000110011000001100011110110000110111122212122222121112121122212221112212111122212212121121121111112222212111111111111111111111", "positions_angstrom": [[8.967, 6.445, 8.075], [5.197, 7.62, 18.691], [0.255, 4.191, 11.097], [5.034, 6.631, 9.728], [9.405, 0.626, 7.961], [0.595, 1.032, 13.083], [7.032, 3.342, 11.263], [9.169, 3.607, 6.206], [5.308, 5.463, 5.247], [3.454, 2.484, 12.414], [7.056, 6.64, 14.515], [6.674, 6.038, 13.057], [2.609, 7.792, 11.947], [7.286, 8.563, 7.838], [1.901, 3.538, 7.488], [10.288, 0.094, 12.027], [5.341, 1.1, 11.317], [1.959, 4.301, 8.88], [8.893, 0.106, 9.405], [2.832, 9.49, 9.617], [4.008, 9.13, 7.328], [3.598, 4.673, 9.091], [6.119, 5.39, 7.68], [0.86, 5.498, 8.748], [7.273, 0.423, 9.494], [4.606, 0.726, 13.976], [3.455, 10.267, 8.323], [9.761, 3.276, 12.02], [2.376, 9.171, 11.192], [6.698, 5.622, 6.128], [3.082, 10.198, 5.166], [9.152, 9.776, 12.826], [2.336, 0.606, 7.499], [6.407, 7.715, 15.601], [7.866, 4.524, 5.781], [2.023, 8.06, 15.861], [9.377, 0.523, 6.334], [7.292, 7.122, 5.772], [1.704, 3.716, 5.885], [3.676, 7.601, 5.032], [1.979, 0.696, 5.904], [0.816, 9.552, 11.315], [5.567, 9.159, 10.319], [3.804, 6.419, 7.212], [4.608, 0.813, 8.846], [8.248, 2.648, 15.308], [9.532, 4.926, 10.256], [8.884, 2.026, 5.882], [8.414, 7.812, 8.749], [9.402, 3.874, 7.791], [4.685, 5.792, 8.403], [0.396, 0.261, 5.756], [9.588, 0.787, 10.676], [1.292, 3.386, 10.042], [2.661, 4.949, 5.322], [9.754, 5.168, 8.696], [0.123, 4.007, 5.524], [8.028, 5.327, 12.555], [4.149, 1.018, 12.483], [6.079, 7.204, 12.093], [7.537, 7.308, 10.017], [7.172, 8.71, 6.205], [8.181, 3.695, 12.323], [3.144, 10.329, 12.09], [8.358, 9.813, 5.836], [4.127, 9.036, 5.711], [3.829, 6.07, 5.629], [2.122, 2.226, 5.328], [6.058, 7.64, 10.544], [5.744, 0.25, 9.978], [5.762, 9.239, 5.539], [9.329, 9.007, 9.296], [8.642, 1.935, 18.598], [7.439, 3.499, 18.337], [5.882, 2.327, 19.079], [3.898, 9.574, 22.298], [0.397, 5.692, 23.778], [2.146, 1.737, 23.401], [3.61, 8.065, 17.33], [7.394, 4.33, 22.308], [5.615, 5.884, 19.677], [2.147, 6.989, 23.406], [9.137, 5.74, 21.826], [7.399, 8.137, 23.832], [9.134, 0.489, 21.814], [0.396, 8.135, 23.828], [4.574, 2.742, 16.645], [0.396, 4.326, 22.303], [9.729, 7.908, 15.536], [3.962, 9.68, 20.227], [7.456, 3.77, 16.18], [5.649, 8.459, 22.017], [4.875, 7.244, 15.828], [2.145, 5.739, 21.822], [0.592, 6.079, 16.748], [0.37, 8.255, 17.189], [7.394, 2.885, 23.83], [7.396, 9.576, 22.298], [9.143, 3.213, 22.014], [9.172, 5.884, 19.789], [9.146, 8.459, 22.014], [0.395, 9.575, 22.299], [7.391, 0.443, 23.772], [0.313, 4.705, 20.113], [7.148, 8.561, 18.535], [0.334, 9.695, 20.29], [9.142, 1.739, 23.4], [5.645, 3.213, 22.016], [2.12, 10.43, 19.698], [5.648, 5.742, 21.824], [3.532, 1.394, 19.18], [7.455, 7.07, 19.802], [0.689, 1.855, 16.95], [2.046, 8.956, 18.32], [3.898, 0.44, 23.771], [2.148, 3.21, 22.011], [0.397, 2.883, 23.823], [9.301, 0.303, 19.553], [5.644, 0.49, 21.812], [3.897, 8.134, 23.828], [4.077, 4.518, 20.108], [2.147, 8.46, 22.014], [7.36, 4.536, 20.127], [5.648, 6.989, 23.41], [7.37, 9.984, 20.139], [4.016, 3.206, 18.53], [5.644, 1.736, 23.401], [9.04, 9.357, 18.127], [1.941, 3.458, 17.871], [0.388, 0.442, 23.771], [5.431, 0.503, 19.724], [2.656, 4.836, 14.523], [1.345, 5.333, 18.398], [0.328, 10.388, 16.271], [7.333, 7.356, 16.891], [0.682, 1.08, 18.775], [7.393, 5.693, 23.788], [9.145, 6.99, 23.41], [3.893, 2.882, 23.83], [3.896, 4.326, 22.305], [2.143, 0.487, 21.818], [1.998, 1.867, 15.527], [3.896, 5.692, 23.78], [5.969, 10.128, 18.018], [3.822, 9.855, 16.393], [1.29, 4.927, 12.035], [9.848, 2.718, 15.692], [6.66, 9.226, 15.172], [1.123, 3.237, 13.873], [10.292, 5.027, 14.285], [4.842, 3.828, 11.336], [9.048, 5.719, 15.929], [7.708, 1.187, 15.657], [-0.027, 7.084, 18.888], [4.578, 4.753, 15.572], [5.481, 0.723, 16.04], [3.065, 6.154, 17.937], [8.868, 9.86, 14.946], [5.493, 4.948, 13.251], [2.292, 10.205, 14.733], [1.361, 6.596, 13.875], [8.938, 4.865, 18.069], [5.677, 4.74, 18.043], [7.952, 2.937, 13.744]]}, "run_times": ["melt and quench of 2 cells with the learned potential PET-MAD, 64 runs (164 atoms): 2,066 to 4,894 s each on 4 vCPUs (AMD EPYC, Intel Xeon).", "r²SCAN relaxation in VASP, 127 runs (164 atoms): 2,316 to 6,812 s each on 16 vCPUs (AMD EPYC, Intel Xeon).", "HSE06 single point in VASP, 4 runs (164 atoms): 1,960 to 2,099 s each on 16 vCPUs (AMD EPYC)."]}